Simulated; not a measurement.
{"formula": "CaBiO3", "space_group": "P2_1/c", "property": "surface energy and band edges", "of": {"face": "(0 0 1)", "terminations": ["O, with O at 0.15 Å and 2 Bi at 0.65 Å beneath it as cut", "CaO, with CaO at 0.17 Å beneath it as cut"]}, "method": {"name": "r²SCAN on a slab, with HSE06 for the band edges that are marked so", "program": "dft", "known_error": "In our tests on ten faces, ionisation energies were on average 0.4 eV off in HSE06 and 0.8 in r²SCAN, and up to 1.1 and 1.7 too low (MgO), and seven faces' affinities 0.3 and 0.4 eV off on average, and up to 0.9 and 1.2; the surface energy is untested."}, "notes": ["The band edges are the crystal's own, and leave out the face's states in the gap, which either side may hold.", "The slab's two sides differ, so its energy and stress are their means, and any pair of numbers is in the order of the terminations.", "The slab is bare and stoichiometric. A learned potential (PET-OMat) chose its cut and starting positions, from which r²SCAN relaxed it, with its middle held. A reconstruction may have been missed.", "The remaining notes are on the crystal's structure and ground state.", "With spin–orbit coupling a gap in r²SCAN is usually too narrow, so it needn't be nearer the real one than the gap without."], "values": {"mean_surface_energy_J_per_m2": 0.83, "ionisation_energy_eV": [4.91, 4.08], "electron_affinity_eV": [3.88, 3.05], "ionisation_energy_hse06_eV": [5.16, 4.5], "electron_affinity_hse06_eV": [3.57, 2.92], "empty_surface_states_below_conduction_bottom_eV": 0.6, "mean_tensile_surface_stress_averaged_over_directions_N_per_m": 0.3, "outer_atoms_move_out_from_slab_middle_A": [{"O": -0.37}, {"Ca": -0.27, "O": -0.14}]}, "structure": {"cell": {"a": 5.744, "b": 6.015, "c": 10.08, "beta": 124.4}, "sites": [["Ca", "4e", 0.2279, 0.0565, 0.7443], ["Bi", "2a", 0, 0, 0], ["Bi", "2d", 0.5, 0, 0.5], ["O", "4e", 0.1396, 0.1805, 0.4396], ["O", "4e", 0.2457, 0.7087, 0.4212], ["O", "4e", 0.397, 0.0693, 0.265]], "relaxed_in": "r²SCAN", "starting_structure": "a calculated one from the Materials Project", "slab": {"atoms": 60, "thickness_A": 25.0, "surface_cell": {"a": 5.74, "b": 6.01, "gamma": 90.0}}}, "ground_state": {"method": "r²SCAN", "program": "dft", "energy_above_hull_meV_per_atom": 20, "magnetic_order": "none"}, "notes_on_the_results": {"notes": ["The cut breaks 14.5 Ca–O (2.35 to 2.91 Å) and 5.8 Bi–O (2.13 to 2.37 Å) bonds per nm², besides 2.9 Ca–O (3.14 Å) contacts, for the two new faces together.", "The values leave out spin–orbit coupling, which takes the crystal's gap from 1.03 to 0.93 eV, and can move both band edges.", "The remaining notes are on the crystal's structure and ground state.", "The crystal lies 20 meV per atom above another structure of this formula, one from OQMD in space group R3.", "At its size, the gap in r²SCAN is typically 20 to 40% too narrow, by our tests, and can be under half the real one."]}, "run_times": {"this_property": ["The learned potential PET-OMat, first guess at the structure, which DFT may not use (20 atoms): 12 s on 4 vCPUs (AMD EPYC).", "The learned potential PET-OMat, screening and relaxations of candidate slabs, 4 runs (at most 128 atoms): from 1.8 min (1 face) to 13 min (15 faces) on 16 vCPUs, summing to 21 min.", "r²SCAN relaxation in a fixed cell, 8 runs (cell with vacuum): from 24 s (40 atoms, 6 k-points, 9 steps) to 93 s (60 atoms, 12 k-points, 12 steps) on 16 vCPUs (AMD EPYC), summing to 6.7 min.", "r²SCAN single point, 12 runs: from 8 s (20 atoms, 120 k-points) to 58 s (60 atoms, 20 k-points, cell with vacuum) on 16 vCPUs (AMD EPYC), summing to 5.9 min.", "r²SCAN single point, 5 runs: from 13 s (20 atoms, 48 k-points) to 42 s (40 atoms, 6 k-points, cell with vacuum) on 4 vCPUs (AMD EPYC), summing to 2.1 min.", "r²SCAN single point with band energies, 4 runs (60 atoms, cell with vacuum): from 60 s (12 k-points, bands at 16 k-points) to 1.8 min (25 k-points, bands at 29 k-points) on 16 vCPUs (AMD EPYC), summing to 5.3 min.", "r²SCAN single point with band energies, 2 runs (20 atoms, bands at 1 k-point): 10 s (24 k-points) and 13 s (60 k-points) on 4 vCPUs (AMD EPYC).", "HSE06 single point with band energies (20 atoms, 60 k-points, bands at 7 k-points): 44 s on 16 vCPUs (AMD EPYC).", "HSE06 single point, 3 runs (40 atoms, cell with vacuum): from 43 s (4 k-points) to 1.9 min (6 k-points) on 16 vCPUs (AMD EPYC), summing to 4.2 min.", "Together these used 12 vCPU-hours.", "These runs were for 4 cuts of its faces together."]}}